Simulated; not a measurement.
{"title": "On fluorinated monoclinic ZrO₂(-111), with 18.0 F per nm², BBr₃ hands one Br to one Zr atom, and leaves with one of the surface's halogen atoms", "sort": "barrier of a ligand exchange", "process": "A model of a step in thermal atomic layer etching. Materials and reagents are varied systematically, so this pair needn't be a known or workable etch.", "equation": "F* + BBr₃ → Br* + BFBr₂", "notation": "A star marks what is bound to the surface. Each gas is the one written molecule, though some would condense or form dimers, as those of Al and Ga do strongly.", "surface": "fluorinated monoclinic ZrO₂(-111), with 18.0 F per nm². The reacting atom is one of the top Zr atoms, chosen for its bonds to F. It starts with 5 F and 3 O as neighbours, of which 1 F is terminal. Only paths that hand the ligand to that atom were searched.", "series": [{"series": "On fluorides and fluorinated surfaces, BBr₃ hands one Br to a metal atom, and leaves with one of the surface's halogen atoms", "what_changes": "the surface", "here": "fluorinated monoclinic ZrO₂(-111), with 18.0 F per nm²"}, {"series": "On fluorinated monoclinic ZrO₂(-111), with 18.0 F per nm², a reagent hands one Br to one Zr atom, and leaves with one of the surface's halogen atoms", "what_changes": "the reagent", "here": "BBr₃"}, {"series": "On fluorinated monoclinic ZrO₂(-111), with 18.0 F per nm², BL₃ hands one L to one Zr atom, and leaves with one of the surface's halogen atoms", "what_changes": "the ligand L", "here": "Br"}], "method": {"slab": "The slab was cut from the bulk crystal, with 3 trilayers, of which the lowest is held. Some of the top layer's O were each exchanged for two F, at places that were sought with the learned potential PET-MAD and ranked in r²SCAN+rVV10. That layer is an oxyfluoride, with about a quarter of the F below the surface. Its back has the same ending, which is held too. For this record DFT relaxed all but the 48 held atoms of the slab's 132 (Zr₃₆O₄₈F₄₈), in a periodic cell of 11.97 by 12.18 Å at 114° (1.33 nm²) that is 27.5 Å high.", "dft": "Plane-wave PAW DFT, with a cutoff of 570 eV (around which the plane waves fade out), the Γ point alone, Gaussian smearing of 0.02 eV and a dipole correction. Each gas is one molecule in a box, at the same cutoff. Structures were converged on r²SCAN+rVV10's own forces, to 0.03 eV/Å unless a doubt says otherwise, by our optimiser, in which a learned potential only chooses the next point. Each energy is then a single point with a search for lower electronic states, magnetic ones included. The values in HSE06-D3(BJ), rev-vdW-DF2, RPBE and ωB97M-V are such single points on r²SCAN+rVV10's structures, and not those methods' own minima or saddles. RPBE has no dispersion term, so can put a state that dispersion binds, as it does a large adsorbed molecule, far too high.", "search": "Paths were searched with the potential PET-MAD (PET-MAD-S 1.6, learned from r²SCAN without spin), with D3(BJ) added. From 45 choices of reacting atoms it relaxed 206 poses with the bonds half made, tried to climb from 32 of them to saddles, and drove the bonds from 20 other starts, and found 37 paths, repeats included. The choices were of these sorts: B goes to a terminal F of the same Zr atom; B goes to a terminal F that isn't bonded to that Zr atom; B goes to a bridging F of the same Zr atom; B goes to a bridging F that isn't bonded to that Zr atom. 3 of the lowest paths were then tried in DFT. The record gives one that runs downhill from the gas if there is one, and otherwise the lowest, preferring those without side reactions. Each saddle has a negative curvature in DFT, and was followed down on both sides. A lower path, or another reaction altogether, may exist. Any barrier between the gas and the path's start wasn't searched for in DFT. Where a path's products lie above its saddle, it was ranked mostly by their energy in the potential. The potential also searched for deeper bound states, from about 30 starts in which the ligand had already passed. In r²SCAN+rVV10, none had a rise to the products over 0.1 eV above the path's largest.", "zero_point_terms": "They are harmonic, from the vibrations of 7 atoms at and around the reacting bonds, with all the others held.", "warnings": "The optimiser's points go through the program's interface for dynamics, which can warn of a trajectory's energy whenever the search jumps to an unrelated structure. A real change of electronic state at a given structure shows against its single point, and is then listed as a doubt."}, "known_errors": ["This sort missed our check against the temperatures at which chlorosilanes begin to exchange Cl for F on fluoride powders, which tests only an order. Over 14 cases, the path's highest point over the free reagent in r²SCAN+rVV10 put 16 of 22 like pairs (73%) in the measured order, where the mark was 75% and chance gives 50%. No other reagent or sort of surface was tested. Si(CH₃)₄, which doesn't react, lay above SiCl₄ on 5 of the 5 fluorides that have both values, where the mark was 5 of 6. No single step's measured barrier was found.", "A search with twice the effort and another seed led DFT to a highest saddle or a product over 0.1 eV lower in 8 of 28 repeated cases (by up to 1.19 eV), and to another sort of outcome in 3. On bare oxides alone, it found a lower one in 4 of 7. A finer k-mesh changed 14 cases' energies by 0.003 eV on average (0.4% of their mean size), and by at most 0.01.", "Molecules and crystals passed our check of the changes between like cases, against measured or tabulated enthalpies, which include the vibrations that these energies lack. r²SCAN+rVV10's mean errors, with their shares of the enthalpies' mean size, were 0.17 eV (5%) for 19 sublimations of halides, 0.10 eV (9%) for 13 gaseous dimers and adducts, 0.31 eV (33%) for 9 gas reactions that each exchange two to four F for Cl (half of it from InF₃ alone) and 0.33 eV (35%) for 4 reactions that form gaseous acetylacetonates. In the first two groups its values mostly lie above the enthalpies. On r²SCAN+rVV10's structures the four shares were 4, 8, 50 and 52% in HSE06-D3(BJ); 11, 10, 39 and 46% in rev-vdW-DF2; 43, 42, 41 and 53% in RPBE; 4, 5, 35 and 24% in ωB97M-V.", "Energies are electronic ones, extrapolated to no smearing, with no zero-point, thermal or entropy terms and no spin–orbit coupling. They hold for this slab and coverage, and the slab's size wasn't varied for this case."], "doubts": ["Some of these results are doubtful; see the notes after them."], "reacting_bonds": {"site_and_mechanism": "B goes to a terminal F that isn't bonded to that Zr atom", "bonds_to_form": ["Br136–Zr112", "B133–F129"], "bonds_to_break": ["B133–Br136"], "bonds_free_to_break_or_stay": ["F129–Zr108"]}, "outcome": "Two saddles were found on the path.", "values": [{"quantity": "barrier", "definition": "The energy of saddle 1 less that of the adsorbed complex. It's the path's largest rise from a minimum to a later saddle. The path itself starts 0.35 eV above the latter, and no barrier between those two was calculated. Each method takes its own largest such value, among the sound states that it calculated, so in RPBE it's from the adsorbed complex to saddle 2.", "eV": {"r²SCAN+rVV10": 0.42, "HSE06-D3(BJ)": 0.48, "rev-vdW-DF2": 0.51, "RPBE": 1.19, "ωB97M-V": 0.37}, "agreement": "The slab's 4 methods with dispersion span 0.14 eV, or 33% of r²SCAN+rVV10's value.", "zero_point_term_to_add_eV": {"r²SCAN+rVV10": -0.02}}, {"quantity": "saddle's energy from the gas", "definition": "The energy of saddle 1 less that of the reactants apart. It's negative where the saddle lies below the gas's level. Each method takes its own largest such value, among the sound states that it calculated, so in RPBE it's from the reactants apart to saddle 2.", "eV": {"r²SCAN+rVV10": -0.06, "HSE06-D3(BJ)": -0.15, "rev-vdW-DF2": 0.15, "RPBE": 1.56, "ωB97M-V": -0.17}, "agreement": "The slab's 4 methods with dispersion disagree on the sign, and span 0.32 eV. RPBE, without dispersion, has the opposite sign to r²SCAN+rVV10.", "zero_point_term_to_add_eV": {"r²SCAN+rVV10": -0.01}}, {"quantity": "reverse barrier", "definition": "The energy of saddle 1 less that of intermediate 1. It's the largest such rise on the way back from the path's end.", "eV": {"r²SCAN+rVV10": 0.24, "HSE06-D3(BJ)": 0.26, "rev-vdW-DF2": 0.16, "RPBE": 0.01, "ωB97M-V": 0.25}, "agreement": "The slab's 4 methods with dispersion span 0.10 eV, or 42% of r²SCAN+rVV10's value.", "zero_point_term_to_add_eV": {"r²SCAN+rVV10": -0.03}}, {"quantity": "largest rise", "definition": "Each method's own largest rise from one state to a later one, between the reactants and the products, among the states that it calculated. In r²SCAN+rVV10 it's from the adsorbed complex to saddle 1.", "eV": {"r²SCAN+rVV10": 0.42, "HSE06-D3(BJ)": 0.48, "rev-vdW-DF2": 0.51, "RPBE": 1.6, "ωB97M-V": 0.37}, "agreement": "The slab's 4 methods with dispersion span 0.14 eV, or 33% of r²SCAN+rVV10's value.", "zero_point_term_to_add_eV": {"r²SCAN+rVV10": -0.02}}, {"quantity": "adsorption energy", "definition": "The energy of the adsorbed complex less that of the reactants apart. It's negative where the gas binds, before it reacts. Only places near the reacting sites were searched.", "eV": {"r²SCAN+rVV10": -0.48, "HSE06-D3(BJ)": -0.63, "rev-vdW-DF2": -0.36, "RPBE": 0.38, "ωB97M-V": -0.53}, "agreement": "The slab's 4 methods with dispersion agree on the sign, and span 0.27 eV, or 56% of r²SCAN+rVV10's value. RPBE, without dispersion, has the opposite sign to r²SCAN+rVV10.", "zero_point_term_to_add_eV": {"r²SCAN+rVV10": 0.01}}, {"quantity": "reaction energy", "definition": "The energy of the products apart less that of the reactants apart. It's negative where the step releases energy. The surface after was relaxed from this path's end, and may not be in its lowest form.", "eV": {"r²SCAN+rVV10": -0.27, "HSE06-D3(BJ)": -0.36, "rev-vdW-DF2": -0.22, "RPBE": -0.01, "ωB97M-V": -0.28}, "agreement": "The slab's 4 methods with dispersion agree on the sign, and span 0.14 eV, or 52% of r²SCAN+rVV10's value.", "zero_point_term_to_add_eV": {"r²SCAN+rVV10": 0.02}}, {"quantity": "reaction energy before anything leaves", "definition": "The energy of the path's end less that of the reactants apart.", "eV": {"r²SCAN+rVV10": -0.16, "HSE06-D3(BJ)": -0.25, "rev-vdW-DF2": 0.15, "RPBE": 1.6, "ωB97M-V": -0.26}, "agreement": "The slab's 4 methods with dispersion disagree on the sign, and span 0.41 eV, at least twice the size of r²SCAN+rVV10's value. RPBE, without dispersion, has the opposite sign to r²SCAN+rVV10.", "zero_point_term_to_add_eV": {"r²SCAN+rVV10": 0.03}}, {"quantity": "desorption energy of what leaves", "definition": "The energy of the products apart less that of the path's end. It includes the surface's relaxation afterwards, and no barrier to it was searched for.", "eV": {"r²SCAN+rVV10": -0.11, "HSE06-D3(BJ)": -0.11, "rev-vdW-DF2": -0.36, "RPBE": -1.62, "ωB97M-V": -0.02}, "agreement": "The slab's 4 methods with dispersion agree on the sign, and span 0.34 eV, at least twice the size of r²SCAN+rVV10's value. RPBE, without dispersion, has the same sign as r²SCAN+rVV10.", "zero_point_term_to_add_eV": {"r²SCAN+rVV10": -0.02}}], "rate_constants": {"about": "log₁₀ of rates in s⁻¹ over one saddle at one site, by harmonic transition-state theory. Each takes its method's energies, and r²SCAN+rVV10's quantum vibrations of the atoms that the zero-point terms cover, with those under 50 cm⁻¹ raised to that. The spread is that of the methods with dispersion. It isn't the whole error, since tunnelling, other paths, anharmonic motion and the other atoms' entropy are left out. None is given where a barrier is too low for the theory, or from a molecule that the method binds by under 3kT. They haven't been checked against measurements, and aren't rates of growth or etching.", "tables": [{"of": "From the gas over saddle 1. It's for a free site and an ideal gas at 1 Torr, and holds while adsorbed molecules mostly desorb again. None is given where they would mostly fill the site. In RPBE another of the path's rises is larger, so there the step can be slower than this.", "rates": [{"celsius": 150, "log10_per_second": {"r²SCAN+rVV10": 0.8, "HSE06-D3(BJ)": 1.9, "rev-vdW-DF2": -1.8, "RPBE": -17.3, "ωB97M-V": 2.1}, "spread_in_decades": 3.9}, {"celsius": 250, "log10_per_second": {"r²SCAN+rVV10": 0.8, "HSE06-D3(BJ)": 1.7, "rev-vdW-DF2": -1.3, "RPBE": -13.8, "ωB97M-V": 1.8}, "spread_in_decades": 3.1}, {"celsius": 350, "log10_per_second": {"r²SCAN+rVV10": 0.8, "HSE06-D3(BJ)": 1.6, "rev-vdW-DF2": -0.9, "RPBE": -11.4, "ωB97M-V": 1.7}, "spread_in_decades": 2.6}]}, {"of": "From the adsorbed complex over saddle 1. The molecule can desorb instead, so this doesn't rank gases by how readily they react.", "rates": [{"celsius": 150, "log10_per_second": {"r²SCAN+rVV10": 7.3, "HSE06-D3(BJ)": 6.6, "rev-vdW-DF2": 6.2, "RPBE": null, "ωB97M-V": 7.9}, "spread_in_decades": 1.7}, {"celsius": 250, "log10_per_second": {"r²SCAN+rVV10": 8.2, "HSE06-D3(BJ)": 7.6, "rev-vdW-DF2": 7.3, "RPBE": null, "ωB97M-V": 8.7}, "spread_in_decades": 1.4}, {"celsius": 350, "log10_per_second": {"r²SCAN+rVV10": 8.8, "HSE06-D3(BJ)": 8.4, "rev-vdW-DF2": 8.1, "RPBE": null, "ωB97M-V": 9.3}, "spread_in_decades": 1.2}]}, {"of": "Backwards from intermediate 1 over saddle 1. The molecule can desorb instead, so this doesn't rank gases by how readily they react.", "rates": [{"celsius": 150, "log10_per_second": {"r²SCAN+rVV10": null, "HSE06-D3(BJ)": null, "rev-vdW-DF2": null, "RPBE": null, "ωB97M-V": 10.2}}]}]}, "states": {"about": "All of these are r²SCAN+rVV10's, unless a key names another method. An atom's number is its place in the cell, and a bonded neighbour is any atom within about 1.3 times the sum of the covalent radii, which at a saddle can be a mere contact. Energies count from the surface before the step, with any arriving gas far away. An imaginary wavenumber is from DFT's curvature along a direction that the optimiser's model gave, so its size is a lower limit. Stiff vibrations are the harmonic ones above 1300 cm⁻¹, of the atoms around the reacting bonds alone. A slab's gap and edges are those of the whole thin slab at its k-points, surface states and underside included, so they aren't the material's own. Where a molecule has no bound empty level, its LUMO is a state of its box. The dipole is the whole cell's, and is positive where its positive end is on top.", "in_order": [{"state": "the surface before the step", "is": "a minimum", "lengths_Å": {"F129–Zr108": 1.89}, "bonded_neighbours_Å": {"Zr108": "F129 1.89, F123 2.05, F102 2.20, F96 2.29, F126 2.37, O111 2.16, O93 2.22, O81 2.45, O90 2.56", "Zr112": "F131 1.89, F102 2.20, F118 2.23, F121 2.33, F117 2.41, O109 2.03, O88 2.17, O86 2.19", "F129": "Zr108 1.89"}, "bader_charges_e": {"Zr108": 2.78, "Zr112": 2.78, "F129": -0.66}, "gap_eV": {"r²SCAN+rVV10": 4.72, "HSE06-D3(BJ)": 5.87}, "band_edges_from_the_vacuum_eV": {"r²SCAN+rVV10": {"highest_filled": -9.63, "lowest_empty": -4.91}, "HSE06-D3(BJ)": {"highest_filled": -10.51, "lowest_empty": -4.64}}, "dipole_e_Å": 0.02}, {"state": "the arriving gas", "is": "a molecule of BBr₃", "lengths_Å": {"B133–Br136": 1.9}, "bonded_neighbours_Å": {"B133": "Br136 1.90, Br134 1.90, Br135 1.90", "Br136": "B133 1.90"}, "bader_charges_e": {"B133": 1.73, "Br136": -0.58}, "homo_lumo_gap_eV": {"r²SCAN+rVV10": 4.63, "HSE06-D3(BJ)": 5.41}}, {"state": "the adsorbed complex", "is": "a minimum off the path, the lowest that was found with the gas whole, which may lie at another site", "energy_eV": -0.48, "lengths_Å": {"B133–Br136": 1.89, "Br135–Zr103": 3.79, "B133–F128": 2.75}, "bonded_neighbours_Å": {"Zr103": "O109 1.97, O82 1.99, O91 2.25, F124 2.03, F115 2.07, F94 2.16, F100 2.36", "F128": "Zr107 1.90", "B133": "Br136 1.89, Br134 1.89, Br135 1.92", "Br135": "B133 1.92", "Br136": "B133 1.89"}, "bader_charges_e": {"Zr103": 2.74, "F128": -0.69, "B133": 1.74, "Br135": -0.57, "Br136": -0.56, "sum over the atoms from the gas": 0.06}, "gap_eV": {"r²SCAN+rVV10": 2.69, "HSE06-D3(BJ)": 3.51}, "dipole_e_Å": 0.13}, {"state": "the path's start", "is": "a minimum", "energy_eV": -0.13, "lengths_Å": {"Br136–Zr112": 3.05, "B133–F129": 2.65, "B133–Br136": 1.96, "F129–Zr108": 1.91}, "other_bonds_since_the_reactants": "Zr103–F128 and Zr103–F131 formed, and Zr108–F126 parted"}, {"state": "saddle 1", "is": "a saddle", "energy_eV": -0.06, "lengths_Å": {"Br136–Zr112": 2.97, "B133–F129": 2.02, "B133–Br136": 2.01, "F129–Zr108": 1.97}, "angles_deg": {"B133–Br136–Zr112": 113, "Br136–B133–F129": 99, "Zr108–F129–B133": 171}, "imaginary_wavenumber_per_cm": 183, "bonded_neighbours_Å": {"Zr108": "F129 1.97, F123 2.12, F96 2.19, F102 2.28, O93 2.14, O111 2.14, O90 2.27, O81 2.27", "Zr112": "O86 2.06, O109 2.11, O88 2.14, F131 2.12, F121 2.19, F118 2.24, F102 2.25, F117 2.67, Br136 2.97", "F129": "Zr108 1.97", "B133": "Br134 1.89, Br135 1.91, Br136 2.01", "Br136": "B133 2.01, Zr112 2.97"}, "bader_charges_e": {"Zr108": 2.78, "Zr112": 2.75, "F129": -0.72, "B133": 1.72, "Br136": -0.51}, "gap_eV": {"r²SCAN+rVV10": 2.96, "HSE06-D3(BJ)": 3.82}, "dipole_e_Å": 0.28, "other_bonds_since_the_reactants": "Zr103–F128 and Zr103–F131 formed, and Zr108–F126 parted"}, {"state": "intermediate 1", "is": "a minimum", "energy_eV": -0.3, "lengths_Å": {"Br136–Zr112": 2.84, "B133–F129": 1.47, "B133–Br136": 2.16, "F129–Zr108": 2.14}, "bonded_neighbours_Å": {"Zr108": "F123 2.11, F129 2.14, F96 2.19, F102 2.23, O111 2.12, O93 2.13, O90 2.19, O81 2.19", "Zr112": "O86 2.09, O109 2.13, O88 2.16, F131 2.12, F121 2.19, F118 2.25, F102 2.28, F117 2.66, Br136 2.84", "F129": "B133 1.47, Zr108 2.14", "B133": "F129 1.47, Br134 1.94, Br135 1.96, Br136 2.16", "Br136": "B133 2.16, Zr112 2.84"}, "bader_charges_e": {"Zr108": 2.78, "Zr112": 2.73, "F129": -0.84, "B133": 1.78, "Br136": -0.47}, "gap_eV": {"r²SCAN+rVV10": 2.2, "HSE06-D3(BJ)": 3.05}, "dipole_e_Å": -0.09, "other_bonds_since_the_reactants": "Zr103–F128 and Zr103–F131 formed, and F100–Zr103 and Zr108–F126 parted"}, {"state": "saddle 2", "is": "a saddle", "energy_eV": -0.14, "lengths_Å": {"Br136–Zr112": 2.65, "B133–F129": 1.38, "B133–Br136": 2.92, "F129–Zr108": 2.25}, "angles_deg": {"B133–Br136–Zr112": 108, "Br136–B133–F129": 85, "Zr108–F129–B133": 168}, "imaginary_wavenumber_per_cm": 37, "bonded_neighbours_Å": {"Zr108": "F123 2.12, F96 2.20, F102 2.20, F129 2.25, O93 2.12, O111 2.12, O81 2.16, O90 2.16", "Zr112": "F131 2.12, F121 2.21, F118 2.31, F102 2.31, F117 2.66, O86 2.14, O109 2.15, O88 2.19, Br136 2.65", "F129": "B133 1.38, Zr108 2.25", "B133": "F129 1.38, Br134 1.88, Br135 1.90", "Br136": "Zr112 2.65"}, "bader_charges_e": {"Zr108": 2.77, "Zr112": 2.7, "F129": -0.87, "B133": 1.96, "Br136": -0.54}, "gap_eV": {"r²SCAN+rVV10": 2.64, "HSE06-D3(BJ)": 3.5}, "dipole_e_Å": 0.22, "other_bonds_since_the_reactants": "Zr103–F128 and Zr103–F131 formed, and F100–Zr103 and Zr108–F126 parted"}, {"state": "the path's end", "is": "a minimum", "energy_eV": -0.16, "lengths_Å": {"Br136–Zr112": 2.6, "B133–F129": 1.36, "B133–Br136": 3.49, "F129–Zr108": 2.29}, "bonded_neighbours_Å": {"Zr108": "O111 2.12, O93 2.12, O81 2.14, O90 2.16, F123 2.12, F102 2.20, F96 2.20, F129 2.29", "Zr112": "F131 2.12, F121 2.22, F102 2.32, F118 2.36, F117 2.65, O86 2.15, O109 2.16, O88 2.20, Br136 2.60", "F129": "B133 1.36, Zr108 2.29", "B133": "F129 1.36, Br134 1.86, Br135 1.89", "Br136": "Zr112 2.60"}, "bader_charges_e": {"Zr108": 2.76, "Zr112": 2.69, "F129": -0.86, "B133": 2.0, "Br136": -0.56}, "gap_eV": {"r²SCAN+rVV10": 2.55, "HSE06-D3(BJ)": 3.42}, "dipole_e_Å": 0.36, "other_bonds_since_the_reactants": "Zr103–F128 and Zr103–F131 formed, and F100–Zr103 and Zr108–F126 parted"}, {"state": "the surface after the step", "is": "a minimum", "lengths_Å": {"Br136–Zr112": 2.53}, "bonded_neighbours_Å": {"Zr108": "F118 1.90, F123 2.06, F102 2.20, F96 2.29, F126 2.38, O111 2.15, O93 2.23, O81 2.44, O90 2.54", "Zr112": "O109 2.02, O88 2.17, O86 2.20, F102 2.20, F131 2.22, F117 2.38, F121 2.39, Br136 2.53", "Br136": "Zr112 2.53"}, "bader_charges_e": {"Zr108": 2.78, "Zr112": 2.65, "Br136": -0.5}, "gap_eV": {"r²SCAN+rVV10": 2.99, "HSE06-D3(BJ)": 3.83}, "band_edges_from_the_vacuum_eV": {"r²SCAN+rVV10": {"highest_filled": -7.93, "lowest_empty": -4.95}, "HSE06-D3(BJ)": {"highest_filled": -8.5, "lowest_empty": -4.67}}, "dipole_e_Å": 0.0, "other_bonds_since_the_reactants": "Zr99–F131 and Zr108–F118 formed, and Zr99–F118 and Zr112–F118 parted"}, {"state": "the leaving gas", "is": "a molecule of BBr₂F", "lengths_Å": {"B133–F129": 1.31}, "stiff_vibrations_per_cm": [1314], "bonded_neighbours_Å": {"F129": "B133 1.31", "B133": "F129 1.31, Br135 1.90, Br134 1.90"}, "bader_charges_e": {"F129": -0.84, "B133": 2.03}, "homo_lumo_gap_eV": {"r²SCAN+rVV10": 5.66, "HSE06-D3(BJ)": 6.46}}]}, "structures": {"about": "Positions in Å of the reacting groups and the atoms that hold them, with the vacuum along +z. The minima and saddles are r²SCAN+rVV10's. The slab is periodic in its plane, so two bonded atoms may be printed a cell apart.", "the path's start": "Zr108 2.03 5.65 14.66; Zr112 -1.43 3.21 14.97; F129 1.69 4.91 16.39; B133 0.57 4.12 18.65; Br134 1.10 5.70 19.51; Br135 1.59 2.53 18.71; Br136 -1.24 4.09 17.89", "saddle 1": "Zr108 2.03 5.65 14.64; Zr112 -1.42 3.22 14.99; F129 1.61 4.92 16.42; B133 0.94 4.39 18.25; Br134 1.30 5.99 19.20; Br135 2.01 2.83 18.49; Br136 -1.00 4.12 17.79", "saddle 2": "Zr108 2.03 5.71 14.51; Zr112 -1.42 3.26 15.09; F129 1.68 5.02 16.62; B133 1.71 4.73 17.97; Br134 1.42 6.15 19.16; Br135 2.56 3.10 18.42; Br136 -1.10 4.00 17.62", "the path's end": "Zr108 2.03 5.71 14.50; Zr112 -1.42 3.27 15.12; F129 1.70 5.05 16.66; B133 2.18 4.89 17.92; Br134 1.70 6.13 19.23; Br135 3.39 3.46 18.15; Br136 -1.16 3.96 17.61"}, "notes_on_the_results": {"doubts": ["What leaves is still bonded at the path's end (Zr108–F129), yet its leaving costs little or nothing. The surface's rearrangement afterwards probably hides that cost, so the desorption energy and the largest rise may be far too low.", "At the path's start F131 has already moved 2.6 Å, and bonded to a new metal atom. That move's saddle wasn't sought, and may be the higher one."]}, "run_times": ["search for a molecule's low forms with the learned potential OrbMol-v2, 2 runs (4 atoms): 11 to 13 s each on 8 vCPUs (AMD EPYC).", "search for the step's paths with the learned potential PET-MAD and D3(BJ) (136 atoms): 5,252 s on 16 vCPUs (AMD EPYC).", "r²SCAN+rVV10 relaxation, with the learned potential PET-MAD choosing the steps, 12 runs (132 to 136 atoms): 41 to 376 s each on 16 vCPUs (AMD EPYC, Intel Xeon, Intel Xeon 6975P-C).", "r²SCAN+rVV10 single point, with a search for lower electronic states, 17 runs (132 to 136 atoms): 85 to 230 s each on 16 vCPUs (AMD EPYC, AMD EPYC 9755, Intel Xeon, Intel Xeon 6975P-C).", "r²SCAN+rVV10 relaxation of a molecule in the DFT code, with the learned potential PET-MAD choosing the steps, 3 runs (4 atoms): 14 to 41 s each on 8 vCPUs (AMD EPYC, Intel Xeon).", "r²SCAN+rVV10 single point of a molecule in the DFT code, with a search for lower electronic states, 5 runs (4 atoms): 17 to 60 s each on 8 vCPUs (AMD EPYC, AMD EPYC 9755).", "r²SCAN+rVV10 search for saddles and their ends in the DFT code, with the learned potential PET-MAD choosing the steps (136 atoms): 1,422 s on 16 vCPUs (Intel Xeon).", "rev-vdW-DF2 single point of a molecule in the DFT code, with a search for lower electronic states, 4 runs (4 atoms): 14 to 47 s each on 8 vCPUs (AMD EPYC, Intel Xeon).", "RPBE single point of a molecule in the DFT code, with a search for lower electronic states, 4 runs (4 atoms): 10 to 20 s each on 8 vCPUs (AMD EPYC, Intel Xeon).", "HSE06-D3(BJ) single point of a molecule in the DFT code, with a search for lower electronic states, 3 runs (4 atoms): 32 to 46 s each on 8 vCPUs (AMD EPYC, Intel Xeon).", "ωB97M-V single point of a molecule in the DFT code, with a search for lower electronic states, 3 runs (4 atoms): 59 to 163 s each on 8 vCPUs (AMD EPYC, AMD EPYC 9755).", "rev-vdW-DF2 single point, with a search for lower electronic states, 4 runs (132 to 136 atoms): 43 to 199 s each on 16 vCPUs (AMD EPYC, Intel Xeon).", "RPBE single point, with a search for lower electronic states, 4 runs (132 to 136 atoms): 34 to 92 s each on 16 vCPUs (AMD EPYC, Intel Xeon Platinum 8488C).", "HSE06-D3(BJ) single point, with a search for lower electronic states, 2 runs (132 atoms): 19 to 21 s each on one H200.", "ωB97M-V single point, with a search for lower electronic states, 2 runs (132 atoms): 42 to 46 s each on one H200.", "rev-vdW-DF2 single points on 5 structures in the DFT code, with a search for lower electronic states (136 atoms): 353 s on 16 vCPUs (Intel Xeon).", "RPBE single points on 5 structures in the DFT code, with a search for lower electronic states (136 atoms): 256 s on 16 vCPUs (Intel Xeon).", "HSE06-D3(BJ) single points on 5 structures in the DFT code, with a search for lower electronic states (136 atoms): 108 s on one H100.", "ωB97M-V single points on 5 structures in the DFT code, with a search for lower electronic states (136 atoms): 211 s on one H100.", "r²SCAN+rVV10 force constants by finite differences in the DFT code, 7 runs (132 to 136 atoms): 156 to 2,225 s each on 16 vCPUs (AMD EPYC, Intel Xeon).", "r²SCAN+rVV10 force constants by finite differences in the DFT code, 2 runs (4 atoms): 56 to 142 s each on 8 vCPUs (AMD EPYC).", "HSE06-D3(BJ) single point, with a search for lower electronic states, 2 runs (132 to 136 atoms): 19 to 20 s each on one H100.", "ωB97M-V single point, with a search for lower electronic states, 2 runs (132 to 136 atoms): 41 to 42 s each on one H100.", "search for bound states with the learned potential PET-MAD and D3(BJ) (136 atoms): 612 s on 16 vCPUs (AMD EPYC).", "search for low forms with the learned potential PET-MAD and D3(BJ) (132 atoms): 1,592 s on 16 vCPUs (AMD EPYC).", "r²SCAN+rVV10 relaxation of a molecule in the DFT code, with the learned potential OrbMol-v2 choosing the steps, 2 runs (4 atoms): 14 to 15 s each on 16 vCPUs (AMD EPYC).", "HSE06-D3(BJ) single point of a molecule in the DFT code, with a search for lower electronic states (4 atoms): 11 s on one H200.", "ωB97M-V single point of a molecule in the DFT code, with a search for lower electronic states (4 atoms): 12 s on one H200."]}